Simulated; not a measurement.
{"formula": "NiPd2O2(SeO4)", "space_group": "C2/c", "property": "magnetic ground state among collinear orders", "method": {"name": "r²SCAN+U (U = 2.4 eV on Ni)", "program": "dft", "known_error": "On oxides and halides with a U in our tests, it told rightly whether a magnet has a net moment or is an antiferromagnet in 158 of 184, missed measured ordered moments by 0.3 μB on average, and gave an order to 10 of 11 that really have none. Its competing phases and elements may have used any of our builds. Put on one zero, their energies agreed within 0.13 meV per atom in nine of ten, but about one magnetic run in fifty ended in another state."}, "notes": ["The moments are spins alone, and a site's is that within a sphere whose radius is about 0.4 of its atom's shortest bond.", "A label such as O1 counts that element's sites, in the structure's order.", "In our tests on oxides of divalent Mn or Ni, the gap in r²SCAN with a U was mostly too narrow, by up to 1.8 eV."], "caution": "Some of these results are doubtful; see the notes after them.", "structure": {"cell": {"a": 12.519, "b": 7.043, "c": 5.358, "beta": 105.96}, "sites": [["Ni", "4e", 0, 0.1075, 0.25], ["Pd", "8f", 0.2474, 0.3236, 0.2208], ["Se", "4e", 0, 0.6885, 0.25], ["O", "8f", 0.0827, 0.1321, 0.6528], ["O", "8f", 0.0858, 0.2862, 0.1046], ["O", "8f", 0.22, 0.419, 0.5767]], "relaxed_in": "r²SCAN+U (U = 2.4 eV on Ni)", "starting_structure": "a calculated one from the Alexandria database"}, "values": {"magnetic_order": "antiferromagnetic", "kind_of_order_is_decided_in_this_method": true, "net_moment_μB_per_formula_unit": 0.0, "site_moments_μB": {"Ni": [1.65, -1.65], "O1": [0.05, -0.05, 0.01, -0.01]}, "list_of_orders": [{"order": "the ground state's order (spins opposed in half of the Ni–Ni pairs at 3.08 Å, all at 6.42 Å and half at 7.18 Å)", "energy_meV_per_magnetic_atom": -5.2}, {"order": "spins opposed in half of the Ni–Ni pairs at 3.08 Å, half at 6.42 Å and none at 7.18 Å", "energy_meV_per_magnetic_atom": -4.7}, {"order": "spins opposed in half of the Ni–Ni pairs at 3.08 Å, half at 6.42 Å and all at 7.18 Å", "energy_meV_per_magnetic_atom": -4.5}, {"order": "spins opposed in half of the Ni–Ni pairs at 3.08 Å, none at 6.42 Å and half at 7.18 Å", "energy_meV_per_magnetic_atom": -3.7}, {"order": "spins opposed in all of the Ni–Ni pairs at 3.08 Å, all at 6.42 Å and none at 7.18 Å", "energy_meV_per_magnetic_atom": -1.9}, {"order": "parallel spins", "energy_meV_per_magnetic_atom": 0}]}, "ground_state": {"method": "r²SCAN+U", "program": "dft", "energy_above_hull_meV_per_atom": 116}, "notes_on_the_results": {"notes": ["By their coarse meshes of k-points, the list's energies can be several meV off.", "Spins are opposed in half of the Ni–Ni pairs at 3.08 Å. The spins form (1 1 −1) layers 1.2 to 3.0 Å apart, two up and two down.", "This is the lowest state found from 11 collinear starts. The list's distances and energies, per Ni, are from rougher runs with fewer k-points, on the structure relaxed from parallel spins. With the full k-points, and relaxed only where that promised a gain, this state lies 5.2 meV per Ni below parallel spins. Relaxing this order promised next to no gain, so its structure is the one to which the parallel start relaxed. The list leaves out further states, from −1.2 up.", "The electrons with a U may settle in several states, and this is the lowest that a search found in this cell."]}}